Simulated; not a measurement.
{"formula": "SrNi4Sb2", "space_group": "R-3m", "property": "electric field gradients and quadrupole couplings", "method": {"name": "r²SCAN", "program": "our DFT code", "known_error": "In our tests on 74 crystals, 83 quadrupole couplings of various elements lay typically 10% from the measured ones, and within 25% four times in five, though small ones can be far off."}, "notes": ["The gradients are for atoms at rest. Vzz is the tensor's principal value of largest size. A coupling is the size of eQVzz/h, for the isotope's tabulated quadrupole moment Q (Stone, IAEA, INDC(NDS)-0833, 2021). A site's number counts its element's sites in the structure's order.", "Spin–orbit coupling is left out, which can move the gradients at and beside Sb. In our tests it moved some heavy elements' by next to nothing, and Bi's in Bi₂Se₃ by over half."], "caution": "Some of these results are doubtful; see the notes after them.", "values": {"sites": {"Sr": {"Vzz_1e21_V_per_m2": -1.51, "asymmetry": 0.0, "isotope": "87Sr", "quadrupole_coupling_size_MHz": 11.2, "highest_NQR_line_MHz": 1.86}, "Ni1": {"Vzz_1e21_V_per_m2": 1.09, "asymmetry": 0.0, "isotope": "61Ni", "quadrupole_coupling_size_MHz": 4.28, "highest_NQR_line_MHz": 2.14}, "Ni2": {"Vzz_1e21_V_per_m2": 0.05, "asymmetry": 0.0, "isotope": "61Ni", "quadrupole_coupling_size_MHz": 0.208, "highest_NQR_line_MHz": 0.104}, "Sb": {"Vzz_1e21_V_per_m2": -9.36, "asymmetry": 0.0, "Vzz_axis": "along c (towards a neighbouring Ni)", "isotope": "121Sb", "quadrupole_coupling_size_MHz": 123, "highest_NQR_line_MHz": 36.9}}}, "structure": {"cell": {"a": 4.151, "c": 25.258}, "sites": [["Sr", "3a", 0, 0, 0], ["Ni", "6c", 0, 0, 0.1447], ["Ni", "6c", 0, 0, 0.4522], ["Sb", "6c", 0, 0, 0.244]], "relaxed_in": "r²SCAN", "starting_structure": "a guess, made by putting other elements into a known structure and scaling its cell"}, "ground_state": {"method": "r²SCAN", "program": "our DFT code", "energy_above_hull_meV_per_atom": 34, "magnetic_order": "none"}, "notes_on_the_results": {"notes": ["By Löwdin's projections, Sb's p orbital along the axis of Vzz holds 1.32 electrons, and the two across it 1.24 each on average. These counts move charge from anions to cations, so they compare only between sites with like neighbours, and to about 0.03 electron. In our tests an imbalance of under 0.2 electron followed the gradient poorly.", "The gradient at Ni1 and Ni2 is less sure than the known error says. In our repeats of gradients over 0.3 × 10²¹ V/m² that passed our other checks, our DFT code's and VASP's sizes differed by over a quarter at 17 of 48 sites of Ni and 12 of 44 of Ir, against 4% of all others.", "At Sr, Ni1 and Ni2, a coarser mesh of k-points may change the gradient by up to a quarter, or by 0.04 × 10²¹ V/m² where it is small."]}, "run_times": {"this_property": ["Our DFT code, r²SCAN single point with electric field gradients (7 atoms, 3,200 k-points): 15 s on 16 vCPUs (AMD EPYC).", "Our DFT code, r²SCAN single point with electric field gradients (7 atoms, 1,728 k-points): 26 s on 4 vCPUs (AMD EPYC).", "Our DFT code, r²SCAN single point (7 atoms, 722 k-points): 22 s on 4 vCPUs (AMD EPYC).", "Together these used 7.2 vCPU-minutes."]}}